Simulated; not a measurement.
{"formula": "Fe7O2F14", "space_group": "P-1", "property": "relaxed structure and formation energy", "method": {"name": "r²SCAN+U (U = 2.5 eV on Fe)", "program": "dft", "known_error": "On oxides and halides with a U in our tests, it missed measured formation enthalpies by 0.03 eV per atom and volumes by 1% on average. Its competing phases and elements may have used any of our builds. Put on one zero, their energies agreed within 0.13 meV per atom in nine of ten, but about one magnetic run in fifty ended in another state."}, "notes": ["A learned potential took the relaxation's first steps, and DFT finished it. No distortion of lower symmetry was looked for, except any that an order of spins or orbitals brings, so the crystal may be unstable against one.", "The hull is built from a list of measured and predicted phases of these elements, in the same method. Most of those were relaxed by a learned potential and then loosely by DFT, which in a few left the potential's cell as it was.", "The energies of the metals with a U, and of O₂, F₂ and Cl₂, each have a shift that is fitted to measured formation enthalpies.", "In our tests on fluorides of Cr and Co, the method favoured the metal's higher valence by about 0.2 eV per metal atom, which bears on the energy above the hull.", "A label such as Fe1 counts that element's sites, in the structure's order.", "The formation energy is relative to Fe's fitted energy, O₂'s fitted energy and F₂'s fitted energy.", "In our tests on five chlorides and bromides, the gap in r²SCAN with a U was up to 1.5 eV too narrow. We have tested no fluoride, whose gap may be several eV too narrow.", "r²SCAN+U can choose the wrong magnetic order, or give one to a crystal that really has none."], "caution": "Some of these results are doubtful; see the notes after them.", "structure": {"cell": {"a": 4.717, "b": 5.963, "c": 10.377, "alpha": 93.86, "beta": 90.16, "gamma": 92.14}, "sites": [["Fe", "1a", 0, 0, 0], ["Fe", "1c", 0, 0.5, 0], ["Fe", "1f", 0.5, 0, 0.5], ["Fe", "2i", 0.0127, 0.2329, 0.7431], ["Fe", "2i", 0.4962, 0.7185, 0.7489], ["O", "2i", 0.1659, 0.2496, 0.9098], ["F", "2i", 0.2367, 0.4734, 0.6805], ["F", "2i", 0.2395, 0.0242, 0.1856], ["F", "2i", 0.2374, 0.5149, 0.1688], ["F", "2i", 0.2442, 0.7882, 0.4029], ["F", "2i", 0.2546, 0.7271, 0.9195], ["F", "2i", 0.2557, -0.0016, 0.6595], ["F", "2i", 0.3169, 0.2373, 0.427]], "relaxed_in": "r²SCAN+U (U = 2.5 eV on Fe)", "before_relaxation": {"source": "a calculated one from the Materials Project", "space_group": "P-1", "cell": {"a": 4.847, "b": 6.072, "c": 10.394, "alpha": 93.32, "beta": 90.07, "gamma": 92.11}, "sites": [["Fe", "1a", 0, 0, 0], ["Fe", "1c", 0, 0.5, 0], ["Fe", "1f", 0.5, 0, 0.5], ["Fe", "2i", 0.0092, 0.2443, 0.7418], ["Fe", "2i", 0.4929, 0.7271, 0.7565], ["O", "2i", 0.1712, 0.2613, 0.9101], ["F", "2i", 0.2231, 0.4839, 0.678], ["F", "2i", 0.2294, 0.0082, 0.1786], ["F", "2i", 0.2382, 0.5105, 0.1684], ["F", "2i", 0.24, 0.7905, 0.4081], ["F", "2i", 0.2542, 0.7407, 0.9189], ["F", "2i", 0.2597, 0.0135, 0.6604], ["F", "2i", 0.3319, 0.2348, 0.4172]]}}, "values": {"formation_energy_eV_per_atom": -2.387, "energy_above_hull_meV_per_atom": 76, "band_gap_eV": 0.84, "gap_is_direct": true, "least_direct_gap_eV": 0.84, "density_g_per_cm3": 3.93, "volume_Å3_per_atom": 12.65, "magnetic_order": "ferrimagnetic", "kind_of_order_is_decided_in_this_method": true, "net_moment_μB_per_formula_unit": 12.0, "dimensions_of_bonding": 3, "is_polar": false, "nearest_neighbours_Å": {"Fe–O": 1.87, "Fe–F": 1.89}, "neighbours": {"Fe1 and Fe2": "2 O at 1.90 to 1.95 Å and 4 F at 2.00 to 2.22 Å [FeO₂F₄ octahedron, uneven bonds, angles 77 to 103°]", "Fe3": "6 F (2 at 1.89, 2 at 1.94 and 2 at 2.02 Å) [FeF₆ octahedron, angles 84 to 96°]", "Fe4": "1 O at 1.87 Å and 5 F at 1.90 to 2.11 Å [FeOF₅ octahedron, uneven bonds, angles 80 to 99°]", "Fe5": "6 F at 1.96 to 2.30 Å [FeF₆ octahedron, uneven bonds, angles 74 to 103°]", "O": "3 Fe (1 at 1.87, 1 at 1.90 and 1 at 1.95 Å)", "F1 and F4": "2 Fe at 1.90 to 1.96 Å (139 to 142° apart)", "F2, F3 and F5": "3 Fe at 2.00 to 2.22 Å", "F6": "3 Fe (1 at 2.00, 1 at 2.02 and 1 at 2.30 Å, the nearest two 131° apart)", "F7": "2 Fe at 1.89 and 2.06 Å (107° apart)"}, "shortest_distances_of_other_pairs_Å": {"Fe–Fe": 2.98}, "lowest_mixture_of_other_formulas": [{"formula": "FeF3", "space_group": "R-3c", "share_of_atoms": 0.464, "formation_energy_eV_per_atom": -2.638, "structure_is_from": "the Materials Project"}, {"formula": "FeF2", "space_group": "P4_2/mnm", "share_of_atoms": 0.391, "formation_energy_eV_per_atom": -2.537, "structure_is_from": "the Materials Project"}, {"formula": "Fe2O3", "space_group": "R-3c", "share_of_atoms": 0.145, "formation_energy_eV_per_atom": -1.703, "structure_is_from": "the Materials Project"}], "energy_above_that_mixture_meV_per_atom": 76}, "notes_on_the_results": {"notes": ["Through its 0 to 2 O and 4 to 6 F, each Fe shares edges with 1 to 4 Fe, and corners with 4 to 8 Fe (Fe–F–Fe 126 to 142°).", "No other structure of this formula was found to lie lower.", "Occupations of the d shells' natural orbitals, out of 1 for each spin, with U = 2.5 eV on Fe: Fe1, majority 1.00 × 3, 0.99, 0.97 and minority 0.99, 0.14, 0.05 × 2, 0.03; Fe2, majority 1.00 × 2, 0.99 × 2, 0.98 and minority 0.28, 0.15, 0.13, 0.11, 0.07; Fe3, majority 0.99 × 5 and minority 0.24, 0.17, 0.10, 0.07 × 2; Fe4, majority 0.99 × 5 and minority 0.25, 0.16, 0.14, 0.11, 0.06. Other sites are left out.", "The electrons with a U may settle in several states, and this is the lowest that a search found in this cell.", "The band gap is direct, at the zone-boundary point k = (0.5, −0.5, 0). Both edges of the gap belong to the minority spin. Here k is in the reciprocal axes of the conventional cell."]}, "run_times": {"relaxation_and_ground_state": ["The learned potential PET-OMat, first guess at the structure, which DFT may not use (23 atoms): 10 s on 4 vCPUs (AMD EPYC).", "r²SCAN+U single point, 69 runs: from 7 s (23 atoms, 48 k-points, light settings) to 93 s (46 atoms, 72 k-points, spin-polarised) on 16 vCPUs (AMD EPYC), summing to 28 min.", "r²SCAN+U search for the lowest filling of the orbitals, 2 runs (23 atoms, 8 k-points, spin-polarised, light settings): 38 s to 7.3 min each on 4 vCPUs (AMD EPYC).", "r²SCAN+U relaxation, 3 runs (spin-polarised): from 59 s (23 atoms, 60 k-points, 8 steps) to 2.0 min (46 atoms, 32 k-points, 7 steps) on 16 vCPUs (AMD EPYC), summing to 4.2 min.", "r²SCAN+U single point with band energies, 2 runs (23 atoms, 144 k-points, spin-polarised): 49 s (bands at 60 k-points) and 65 s (bands at 243 k-points) on 16 vCPUs (AMD EPYC).", "Together these used 9.6 vCPU-hours."]}}